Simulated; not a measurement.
{"formula": "FePO4", "space_group": "P3_121", "property": "magnetocrystalline anisotropy and orbital moments", "method": {"name": "r²SCAN with spin–orbit coupling, in the projected form, by second variation, without the spins' canting", "program": "dft", "known_error": "On insulators with first-row d³ or high-spin d⁵ ions in our tests, it missed the measured anisotropy by up to 0.35 meV per magnetic atom. On eight of those in the DFT code, second variation missed by up to 0.13 meV, which was half of that crystal's measured value, and gave the wrong sign for one with a tiny anisotropy. r²SCAN has no unique form for spins that can tilt. On 60 random magnets with small cells, in the DFT code but with older PAW data and coarser k-meshes, the spin–orbit part in its multicollinear form, which we trust less, differed from the projected form's by a median of 21%, and had the other sign for 6."}, "notes": ["These values belong to the calculated collinear order, which may well not be the real one, and another order would have others.", "In the calculated order, spins are opposed in all of the Fe–Fe pairs at 4.55 Å and in none at 5.04 Å. The real crystal's pattern can be another.", "The anisotropy is for 0 K, and includes the dipolar energy. We haven't tested the orbital moments against measurements.", "An element's sites are numbered as they come in the structure.", "The remaining notes are on the crystal's structure and ground state.", "A real form can lie above another if it is made at high pressure or temperature. DFT can also misrank two forms, as r²SCAN puts rutile above anatase, and hcp Co above bcc.", "In our tests on oxides, the gap in r²SCAN with a U missed measured ones by 0.5 eV on average, and was about as often too wide as too narrow.", "r²SCAN+U can choose the wrong magnetic order, or give one to a crystal that really has none."], "caution": "Some of these results are doubtful; see the notes after them.", "values": {"anisotropy_constant_MJ_per_m3": -0.071, "anisotropy_energy_meV_per_magnetic_atom": -0.037, "easy_plane_at_right_angles_to": "c", "direction_is_clear_of_the_known_error": false, "orbital_moments_μB": {"spins along c": {"Fe": 0.014}, "spins along a": {"Fe": 0.014}}}, "structure": {"cell": {"a": 5.044, "c": 11.308}, "sites": [["Fe", "3a", 0.4571, 0, "1/3"], ["P", "3b", 0.455, 0, "5/6"], ["O", "6c", 0.0969, 0.6799, 0.2708], ["O", "6c", 0.1444, 0.7348, 0.7931]], "relaxed_in": "r²SCAN+U (U = 2.5 eV on Fe)", "starting_structure": "a measured one from the Crystallography Open Database"}, "measured": ["The measured direction of the moments is along c, below 17 K, by neutron diffraction and Mössbauer spectroscopy, on a powder (Battle et al., Journal of Physics C: Solid State Physics, 1982).", "A measured direction is that of the real order, which may not be the calculated one, and can change with temperature."], "ground_state": {"method": "r²SCAN+U", "program": "dft", "energy_above_hull_meV_per_atom": 16, "magnetic_order": "antiferromagnetic"}, "notes_on_the_results": {"notes": ["Spin–orbit coupling is added to the collinear state by second variation. In r²SCAN the spin moments within atomic spheres are Fe ±3.77, O1 ±0.12, O2 ±0.12 μB. This calculation leaves out the U, so its moments and gap differ from the ground state's. Without spin–orbit coupling, and on a rough k-mesh, the gap is about 2.4 eV.", "The spins come out lying in the plane at right angles to c. Along c they cost 0.0368 meV per magnetic atom more, so K = −0.071 MJ/m³. K is less than semilocal functionals usually miss by in an insulator, so which direction is easier isn't settled.", "In meV per magnetic atom, the energy along a less that along c is made of +0.029 from spin–orbit coupling in second variation and −0.066 from the dipolar fields between the atoms (without a sample's shape). Half the change in each element's spin–orbit energy is Fe +0.034, P +0.000, O −0.005. That splits what two elements cause together equally between them, and would add up to the first part if second order were exact.", "Orbital moments are means over a site's atoms, projected on orthogonalised (Löwdin) atomic orbitals, in second variation, and positive where parallel to the atom's spin.", "The dipolar part is summed over the spin density of the run without spin–orbit coupling. It leaves out each atom's field on itself, taking an atom to be all the points that lie nearest to it. With touching spheres as the atoms, it would be −0.070 meV per magnetic atom, in place of −0.066.", "In its projected form, r²SCAN sees the spin density only along the direction that is being tested, so a tilt of the spins away from that direction has no exchange field. Symmetry lets the spins cant when they lie along some of these directions. The projected form leaves out the energy of that canting, which can exceed the whole anisotropy, and reverse its sign. Second variation in the multicollinear form, which includes canting but can also give an ion a false anisotropy, above all one of spin ½, would make the whole energy along a less that along c +0.0071 meV per magnetic atom, in place of −0.0368, and c the easiest direction.", "The finest k-mesh has 200 points, with a smearing of 0.05 eV. The directions are compared by their free energies at that smearing. The PAW data and the cutoff, of 594 eV, are the defaults of the DFT code.", "The remaining notes are on the crystal's structure and ground state.", "The crystal lies 16 meV per atom above another structure of this formula, one from the Materials Project in space group P-1."]}, "run_times": {"this_property": ["r²SCAN single point (36 atoms, 25 k-points, spin-polarised): 12 s on 8 vCPUs (Intel Xeon).", "NumPy and SciPy, dipolar sum over the spin density: 22 s on 8 vCPUs (Intel Xeon).", "r²SCAN single point with force-theorem magnetic anisotropy, continued from the converged state, 3 runs (36 atoms, 25 k-points, spin-polarised): from 66 s to 3.8 min (200-point k-mesh for the non-self-consistent bands) on 8 vCPUs (Intel Xeon), summing to 8.2 min.", "Together these used 70 vCPU-minutes."]}}